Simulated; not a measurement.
{"formula": "AuScO3", "space_group": "Cmmm", "property": "dielectric response", "method": {"name": "r²SCAN perturbation theory, at 0 K", "program": "dft", "known_error": "In our tests against measurements, in r²SCAN, electronic permittivities over 5, in transition metals' compounds, were typically 16% too high (12 crystals), and static ones under 20 in those compounds were 13% off (10, mostly measured at room temperature)."}, "notes": ["In our tests on crystals that have gaps under 1.5 eV and no Pb or Bi, the electronic permittivity was up to 40% off.", "The indices and the reflectance, at normal incidence, hold well below the gap and above the vibrations, and the polarisability is by Clausius and Mossotti's relation. A single permittivity is a mean over directions, and the single index and the reflectance follow from the mean electronic permittivity. The principal indices are listed lowest first, and the birefringence is their spread.", "Tensors have x along a and y in the plane of a and b, and a Born tensor is that of the atom at its site's listed position, with a row for each direction of the field. An element's sites are numbered in the structure's order.", "The listed frequencies are harmonic, at Γ and transverse, with each degenerate set given once. Stability away from Γ wasn't calculated.", "The values leave out spin–orbit coupling."], "caution": "Some of these results are doubtful; see the notes after them.", "structure": {"cell": {"a": 8.07, "b": 10.085, "c": 3.159}, "sites": [["Au", "2a", 0, 0, 0], ["Au", "2b", 0.5, 0, 0], ["Sc", "4f", 0.25, 0.25, 0.5], ["O", "4j", 0, 0.1312, 0.5], ["O", "8p", 0.1697, 0.3604, 0]], "relaxed_in": "r²SCAN", "starting_structure": "a calculated one from the Alexandria database"}, "values": {"static_permittivity": 16.4, "electronic_permittivity": 6.21, "ionic_permittivity": 10.2, "refractive_index": 2.49, "principal_refractive_indices": [2.216, 2.606, 2.632], "birefringence": 0.416, "reflectance_below_the_gap": 0.183, "electronic_polarisability_Å3_per_formula_unit": 9.74, "static_permittivity_tensor": [[19.2, 0, 0], [0, 15.2, 0], [0, 0, 14.8]], "electronic_permittivity_tensor": [[4.91, 0, 0], [0, 6.93, 0], [0, 0, 6.79]], "born_charges_e": [{"site": "Au1", "mean": 2.58, "tensor": [[1.14, 0, 0], [0, 1.5, 0], [0, 0, 5.11]]}, {"site": "Au2", "mean": 2.35, "tensor": [[3.33, 0, 0], [0, 3.42, 0], [0, 0, 0.29]]}, {"site": "Sc", "mean": 4.28, "tensor": [[3.65, -0.88, 0], [0.25, 4.34, 0], [0, 0, 4.85]]}, {"site": "O1", "mean": -1.8, "tensor": [[-1.37, 0, 0], [0, -1.4, 0], [0, 0, -2.64]]}, {"site": "O2", "mean": -2.47, "tensor": [[-2.26, 1.37, 0], [1.12, -2.7, 0], [0, 0, -2.45]]}], "infrared_active_frequencies_cm-1": [80, 83, 85, 122, 173, 176, 250, 319, 334, 350, 407, 411, 508, 549, 599, 599], "permittivity_that_each_adds": [0.13, 0.71, 0.2, 2.68, 0.07, 1.05, 0.52, 0.32, 0.12, 0.31, 0.1, 2.09, 0.38, 0.04, 0.85, 0.65], "other_optical_frequencies_cm-1": [140, 175, 311, 312, 398, 401, 405, 466, 522, 763, 777], "highest_polar_longitudinal_frequency_cm-1": 725}, "ground_state": {"method": "r²SCAN", "program": "dft", "energy_above_hull_meV_per_atom": 49, "magnetic_order": "none"}, "notes_on_the_results": {"notes": ["The k-mesh may be coarse for the vibrations. It wasn't refined further, since a small error in their forces would change the static permittivity by under 4%.", "The least direct gap is only 1.26 eV in r²SCAN, whose gaps are usually too narrow, so the electronic permittivity and the figures that grow with it may be too large. In our tests r²SCAN's ε∞ was 7% above measurement in GaAs, but 29% in Cu₂O, whose band edge has d states.", "Of the 10.2 that the ions add to the mean permittivity, 2.68 comes from the vibration at 122 cm⁻¹ (kinetic energy 82% Sc and 17% Au), 2.09 from that at 411 cm⁻¹ (68% O and 31% Sc) and 1.05 from that at 176 cm⁻¹ (91% Sc). The lowest vibration that adds 0.1 or more is at 80 cm⁻¹ (89% Au), and adds 0.13. The polar vibrations' mean frequency, weighted by what each adds and taken over inverse squares, is 159 cm⁻¹.", "The lowest optical vibration's kinetic energy is 89% Au, and the highest one's 100% O.", "The structure's symmetry forbids piezoelectricity.", "The remaining notes are on the crystal's structure and ground state.", "In our tests on compounds of Rh, Ir, Pd, Pt or Au with oxygen or a halogen, so narrow a gap in r²SCAN was typically 45 to 65% narrower than HSE06's, which may itself be too wide."]}, "run_times": {"this_property": ["r²SCAN DFPT Γ-point phonons, permittivity and Born charges with their ground state (10 atoms, 160 k-points, further k-points of its own for the field's response): 39 s on 16 vCPUs (Intel Xeon)."]}}